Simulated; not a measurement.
{"formula": "Ca2YPt", "space_group": "Amm2", "property": "Bader charges", "method": {"name": "r²SCAN, with Bader's analysis of the density", "program": "our DFT code", "known_error": "In our tests on over 100 crystals, our DFT code's and VASP's mean charges of an element differed by 0.01 e in the median, and by about 0.3 e at most, in perchlorates, where our DFT code's match a calculation with all the electrons."}, "notes": ["Sites are numbered by element in the order of the structure's list, and are given only where an element's atoms differ by 0.05 e or more.", "A Bader charge is not an oxidation state: in a salt it's usually smaller, and in an alloy it also counts how the atoms share the space.", "Our own script averages the atoms' charges, and gives any maximum of the density on a bond between two like atoms of a non-metal or metalloid to those atoms.", "Electrons between the atoms, as in an electride, count as an atom's unless the density has a maximum there.", "The values leave out spin–orbit coupling."], "values": {"mean_charges_e": {"Ca": 1.0, "Y": 0.52, "Pt": -2.53}, "charges_of_unlike_sites_e": {"Ca1": 1.06, "Ca2": 0.94}, "mean_basin_volumes_Å3": {"Ca": 23.9, "Y": 38.2, "Pt": 43.0}}, "structure": {"cell": {"a": 3.82, "b": 4.112, "c": 16.438}, "sites": [["Ca", "2a", 0, 0, 0], ["Ca", "2b", 0.5, 0, 0.3275], ["Y", "2a", 0, 0, 0.6787], ["Pt", "2b", 0.5, 0, 0.145]], "relaxed_in": "r²SCAN", "starting_structure": "a calculated one from the Alexandria database"}, "ground_state": {"method": "r²SCAN", "program": "our DFT code", "energy_above_hull_meV_per_atom": 75, "magnetic_order": "none"}, "run_times": {"this_property": ["Our DFT code, r²SCAN single point with Bader charges (4 atoms, 1,536 k-points): 64 s on 4 vCPUs (Intel Xeon)."]}}